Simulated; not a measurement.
{"formula": "Ca2Au2Zn3", "space_group": "C2/m", "property": "plasma frequency and Fermi velocity", "method": {"name": "r²SCAN", "program": "The DFT code and BoltzTraP2 26.3.1", "known_error": "In our tests on 28 metals, its plasma frequencies missed the measured ones by 13% in the median and were mostly too high, most of all in the magnets Fe and FeSn, at 1.7 and 2.6 times the measured."}, "notes": ["BoltzTraP2 interpolated the bands from 1102 irreducible k-points. The sums over the Fermi surface are at 300 K, without spin–orbit coupling. The plasma frequency is Drude's, unscreened. All electrons are taken to have one mean free path λ, which isn't calculated. Correlations that make electrons heavier are left out."], "values": {"plasma_frequency_eV": 4.95, "rms_fermi_velocity_1e5_m_per_s": 6.72, "resistivity_times_mean_free_path_1e-16_ohm_m2": 14.9, "lowest_plasma_frequency_eV": 3.33, "highest_plasma_frequency_eV": 5.71, "resistivity_times_mean_free_path_along_best_axis_1e-16_ohm_m2": 11.6, "resistivity_times_mean_free_path_along_worst_axis_1e-16_ohm_m2": 26.7}, "structure": {"cell": {"a": 10.24, "b": 4.377, "c": 6.851, "beta": 113.07}, "sites": [["Ca", "4i", 0.3514, 0, 0.233], ["Au", "4i", 0.3597, 0, 0.7801], ["Zn", "2a", 0, 0, 0], ["Zn", "4i", 0.113, 0, 0.4299]], "relaxed_in": "r²SCAN", "starting_structure": "a calculated one from the Alexandria database"}, "ground_state": {"method": "r²SCAN", "program": "dft", "energy_above_hull_meV_per_atom": 47, "magnetic_order": "none"}, "notes_on_the_results": {"notes": ["The plasma frequency is 5.71 eV along b, 5.45 at 15° from the normal to the ab plane and 3.33 at 15° from a, with a root mean square of 4.95. On their own k-mesh, these sums have 0.42 states per eV and atom at the Fermi level.", "The resistivity times λ is 11.6 × 10⁻¹⁶ Ω m² along b, 12.9 at 15° from the normal to the ab plane and 26.7 at 15° from a, with a harmonic mean of 14.9."]}, "run_times": {"this_property": ["r²SCAN single point with band energies, 5 runs (7 atoms, 360 k-points): from 9 s (bands at 144 k-points) to 18 s (bands at 1,102 k-points) on 16 vCPUs (AMD EPYC), summing to 68 s.", "BoltzTraP2, band interpolation and Boltzmann transport, 3 runs (7 atoms, 5 bands): from 9 s (144 irreducible k-points) to 13 s (1,102 irreducible k-points) on 4 vCPUs (AMD EPYC), summing to 33 s.", "Together these used 20 vCPU-minutes."]}}